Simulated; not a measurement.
{"formula": "CaAg4Al2", "space_group": "I4/mmm", "property": "relaxed structure and formation energy", "method": {"name": "r²SCAN", "program": "dft", "known_error": "On alloys and other crystals with few anions or none in our tests, it missed measured formation enthalpies by 0.05 eV per atom and volumes by 1.5% on average. Its competing phases and elements may have used any of our builds. Put on one zero, their energies agreed within 0.13 meV per atom in nine of ten, but about one magnetic run in fifty ended in another state."}, "notes": ["A learned potential took the relaxation's first steps, and DFT finished it. No distortion of lower symmetry was looked for, except any that an order of spins or orbitals brings, so the crystal may be unstable against one.", "The hull is built from a list of measured and predicted phases of these elements, in the same method. Most of those were relaxed by a learned potential and then loosely by DFT, which in a few left the potential's cell as it was.", "In our tests the cohesive energies of 22 transition metals missed by 0.4 eV per atom on average, and a compound carries its elements' errors in proportion.", "The states at the Fermi level are averaged over about 0.1 eV.", "The formation energy is relative to fcc Ca, fcc Ag and fcc Al.", "Our list of phases has no other structure of this formula, so none was compared."], "values": {"formation_energy_eV_per_atom": -0.224, "energy_above_hull_meV_per_atom": 14, "cohesive_energy_eV_per_atom": 3.19, "band_gap_eV": 0.0, "states_at_fermi_level_per_eV_per_atom": 0.29, "unenhanced_sommerfeld_coefficient_mJ_per_K2_per_mol_of_atoms": 0.68, "density_g_per_cm3": 6.73, "volume_Å3_per_atom": 18.52, "magnetic_order": "none", "dimensions_of_bonding": 3, "is_polar": false, "nearest_neighbours_Å": {"Al–Al": 2.72, "Ag–Ag": 2.76, "Ca–Ag": 2.94}, "neighbours": {"Ca": "12 Ag (4 at 2.94 and 8 at 3.34 Å)", "Ag": "4 Ag (2 at 2.76 and 2 at 2.89 Å), 4 Al at 2.84 Å and 3 Ca (1 at 2.94 and 2 at 3.34 Å)", "Al": "2 Al at 2.72 Å and 8 Ag at 2.84 Å"}, "shortest_distances_of_other_pairs_Å": {"Ca–Al": 3.71}, "lowest_mixture_of_other_formulas": [{"formula": "CaAg3Al2", "space_group": "Cmmm", "share_of_atoms": 0.49, "formation_energy_eV_per_atom": -0.275, "structure_is_by_analogy": true}, {"formula": "CaAg8Al4", "space_group": "I4/mmm", "share_of_atoms": 0.265, "formation_energy_eV_per_atom": -0.183, "structure_is_from": "OQMD"}, {"formula": "CaAg4Al", "space_group": "Cmmm", "share_of_atoms": 0.245, "formation_energy_eV_per_atom": -0.223, "structure_is_by_analogy": true}], "energy_above_that_mixture_meV_per_atom": 14}, "structure": {"cell": {"a": 6.91, "c": 5.431}, "sites": [["Ca", "2a", 0, 0, 0], ["Ag", "8h", 0.3006, 0.3006, 0], ["Al", "4d", 0, 0.5, 0.25]], "relaxed_in": "r²SCAN", "before_relaxation": {"source": "a calculated one from the Alexandria database", "space_group": "I4/mmm", "cell": {"a": 6.983, "c": 5.474}, "sites": [["Ca", "2a", 0, 0, 0], ["Ag", "8h", 0.3006, 0.3006, 0], ["Al", "4d", 0, 0.5, 0.25]]}}, "notes_on_the_results": {"notes": ["The relaxed crystal is itself among the listed phases, one from Alexandria.", "No lower state came from starting with parallel spins."]}, "run_times": {"relaxation_and_ground_state": ["The learned potential PET-MAD, first guess at the structure, which DFT may not use (7 atoms): 13 s on 4 vCPUs (AMD EPYC).", "r²SCAN single point, 5 runs (7 atoms): from 6 s (256 k-points, light settings) to 13 s (256 k-points, spin-polarised, light settings) on 4 vCPUs (Intel Xeon), summing to 47 s.", "r²SCAN relaxation (7 atoms, 7×7×7 k-mesh, 4 steps): 5 s on 16 vCPUs (AMD EPYC).", "r²SCAN single point with band energies (7 atoms, 7×7×7 k-mesh, bands at 150 k-points): 7 s on 16 vCPUs (AMD EPYC).", "Together these used 7.2 vCPU-minutes."]}}